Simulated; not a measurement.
{"formula": "CsTiI3", "space_group": "C2/c", "property": "band gap", "method": {"name": "HSE06, without phonons or spin–orbit coupling, but for the values that name the coupling", "program": "dft", "known_error": "In our tests on 44 magnetic insulators of 3d metals, HSE06 missed the measured gap, mostly an edge of absorption, by 0.7 eV on average, and was usually too wide."}, "notes": ["Those differ slightly, which adds to the error of any difference between the runs, and can by itself fail a check.", "Whether the gap is direct is judged in the zone of the magnetic cell, which is twice as large as the crystal's primitive cell and folds its bands.", "Excitations within a partly filled d shell can absorb light far below this gap.", "That is with the moments along c, and is only an estimate, since a magnet's band edges may be other states in the two methods.", "The remaining notes are on the crystal's structure and ground state.", "r²SCAN+U+rVV10 can choose the wrong magnetic order, or give one to a crystal that really has none.", "With a U, an order of the d orbitals can distort a crystal far more than it really does."], "structure": {"cell": {"a": 8.196, "b": 14.181, "c": 6.854, "beta": 90.82}, "sites": [["Cs", "4e", 0, 0.3337, 0.25], ["Ti", "4a", 0, 0, 0], ["I", "4e", 0, 0.833, 0.25], ["I", "8f", 0.2499, 0.4158, 0.744]], "relaxed_in": "r²SCAN+U+rVV10 (U = 1.4 eV on Ti)", "starting_structure": "a calculated one from the Materials Project"}, "values": {"band_gap_eV": 2.51, "gap_type": "indirect", "least_direct_gap_eV": 2.58, "band_gap_with_spin_orbit_eV": 2.48, "sizes_of_the_largest_moments_within_atomic_spheres_μB": {"Ti": 1.64}}, "ground_state": {"method": "r²SCAN+U+rVV10", "program": "dft", "energy_above_hull_meV_per_atom": 0, "band_gap_eV": 2.05, "band_gap_with_spin_orbit_eV": 2.02, "magnetic_order": "antiferromagnetic"}, "notes_on_the_results": {"notes": ["The gap with spin–orbit coupling is HSE06's, less the 0.03 eV that the coupling takes from the gap in r²SCAN+U+rVV10 on this structure.", "The remaining notes are on the crystal's structure and ground state.", "The crystal's relaxation began in space group P6_3/mmc with 10 atoms in the primitive cell, and didn't keep that symmetry."]}, "run_times": {"this_property": ["HSE06 single point with band energies (20 atoms, 12 k-points, bands at 8 k-points, spin-polarised): 2.4 min on 32 vCPUs (AMD EPYC).", "PBEsol+U single point, 2 runs (20 atoms, 4 k-points, spin-polarised): 14 to 27 s each on 4 vCPUs (AMD EPYC).", "PBEsol+U search for the lowest filling of the orbitals (20 atoms, 4 k-points, spin-polarised, light settings): 5.0 min on 4 vCPUs (AMD EPYC).", "HSE06 single point with band energies (20 atoms, 12 k-points, bands at 8 k-points, spin-polarised): 19 min on 32 vCPUs (AMD EPYC).", "Together these used 12 vCPU-hours."]}}